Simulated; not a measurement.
{"fragment": "SiCl4", "formula": "SiCl4", "covered_by": "CH2CHCH2*, 2 in the cell, or 1.7 a nm²", "face": "NiSi(111)", "about": "Part of a network of reactions for the thermal atomic layer deposition of NiSi on itself. The slab was cut from the crystal at rev-vdW-DF2's lattice (a = 5.156, b = 3.364, c = 5.600 Å), and is 8.2 Å thick, with its lowest 57% of atoms held and Ni and Si outermost. In rev-vdW-DF2 it had the lowest surface energy, by only 1 to 3%, of 39 endings of 9 low-index faces that aren't polar, each in its smallest cell, at chemical potentials midway between those of the film's equilibria with its two neighbouring solids. In rev-vdW-DF2's tests of this slab with Cl, CO and an adatom, a finer k-mesh than the energies' moved an energy of adsorption by up to 0.01 eV (0.8%), a wider cell (where the site was the same) by 0.009 eV (0.7%), and more held layers by 0.03 eV (2.3%), where the percentages are of those energies' mean size.", "method": "Plane-wave PAW DFT in our DFT code. rev-vdW-DF2 made the structures and vibrations, from starts that learned potentials proposed, and r²SCAN+rVV10, optB88-vdW and RPBE are single points on those structures. optB88-vdW is close kin to rev-vdW-DF2, so their agreement shows little. RPBE has no dispersion, so it binds large fragments too weakly, to the slab and to each other. A star marks what is adsorbed. Energies are electronic, with no zero-point energy unless they say so. PET-MAD ran with D3 dispersion. The slab is Ni42Si48, with its lowest 51 atoms held, in a cell of 1.16 nm² by 27.5 Å, with a dipole correction. Its k-mesh is 2×2 shifted for structures and 3×3 shifted for energies, which are extrapolated from a Gaussian smearing of 0.2 eV. Each energy had a search for lower electronic states. rev-vdW-DF2's also tested for a magnet, and the other methods have spin only where it found one. In a bond or a structure the slab's atoms are marked (s) and the layer's (l), and z is from the slab's highest atom under the layer alone. Atoms count as bonded within 1.22 times the sum of their covalent radii plus 0.1 Å, and hollows of different stacking aren't told apart. Wavenumbers are with the slab held still, so by the reduced mass the stretch of a bond to one of its atoms is too low, by up to about half where that atom is much the lighter. The layer is held still too, so the stretch of a heavy atom's bond to one of its light atoms can be several times too low. The layer's copies are spectators, and whatever the equation names is added to them. Every structure has that same count, which stay whole on the slab but are arranged anew, and its energy is taken against the layer alone, as its own search arranged it, which needn't be the lowest way. What is added can squeeze the spectators into the rest of a small cell, which can cost more than on a wide face at this coverage. Only a metal atom that is added, bare or in a complex, may bond to spectators, and not if one of its ligands is their like. Any other bond to one counts as another species, and so as another step. Whether such a layer would form, or last at a process's temperature, isn't tested here.", "the_layer_alone_in_rev-vdW-DF2": {"copies_by_their_bonds": {"C to 1 Si (×3)": 2}}, "known_errors": ["Against 9 binding energies of H, O and small molecules on Ru, Rh and Ir, derived from measurements, the mean absolute error was 0.33 eV (29% of the mean size) in rev-vdW-DF2, 0.49 (43%) in r²SCAN+rVV10, 0.33 (29%) in optB88-vdW and 0.29 (25%) in RPBE. In rev-vdW-DF2, all of them were too strong. RPBE's error is mostly that of NH₃ and two alkanes, which it binds too weakly or not at all. In rev-vdW-DF2, 7 differences between them of over 0.2 eV (0.61 on average) were 25% off, and 100% had the right sign. So rev-vdW-DF2 missed our pass mark (0.2 eV and 25%, with differences under 50% off and 85% right in sign). Trends between faces are barely tested. No measured case had a halogen, a precursor or a large ligand, or was on Mo or a compound.", "That check is of clean faces. Among spectators only two values were checked, water's binding among O on Ru and CO's barrier to burning among O on Rh (with 0.44 of a layer, against the measured 0.5), and the mean absolute error was 0.18 eV (20% of the mean size) in rev-vdW-DF2, 0.33 (37%) in r²SCAN+rVV10, 0.18 (21%) in optB88-vdW and 0.27 (30%) in RPBE. These are too few for a pass.", "A lower arrangement may exist. A fragment that is no step's reactant has seldom had such a start.", "Of 161 random states and tops on covered faces, a search twice as long from another seed found one lower by over 0.1 eV for 29 (18%), by 1.12 eV at most, and only a higher one for 25. It found one for 1 of the 2 that had none.", "In 14 random cases with no spin in the narrower cells, VASP's r²SCAN+rVV10 gave the saddles' heights over their two ends within 0.008 eV of this program's on average (1.0% of their mean size), and 0.04 eV at worst."], "search": "The learned potential PET-MAD relaxed 56 starts, and then 32 changes to the lowest. The starts brought the free molecule down onto the layer or into a hole in it, or took its poses from the clean face, so a lower form may lie behind a barrier. Another learned potential relaxed the lowest again. DFT relaxed 5 of the proposed structures.", "reaction": "SiCl4(g) → SiCl4*", "its_energy_eV": {"covered": {"rev-vdW-DF2": -0.46, "r²SCAN+rVV10": -0.48, "optB88-vdW": -0.6, "RPBE": 0.26, "range": "0.86 eV, 191% of their mean size (0.14 eV without RPBE)", "signs": "differ, but only by RPBE's"}, "clean": {"rev-vdW-DF2": -0.41, "r²SCAN+rVV10": -0.44, "optB88-vdW": -0.52, "RPBE": 0.24}}, "rise_from_the_clean_face_eV": {"rev-vdW-DF2": -0.05, "r²SCAN+rVV10": -0.05, "optB88-vdW": -0.08, "RPBE": 0.02, "range": "0.10 eV, of values near zero (0.03 eV without RPBE)", "signs": "too near zero to tell"}, "in_rev-vdW-DF2": {"bonded": "it lies clear of the slab", "bonded_on_the_clean_face": "no bond to the slab", "bonds_to_the_slab_Å": "none, and the nearest contact is 3.57 Å", "own_bonds_Å": {"Cl1–Si2": 2.04, "Si2–Cl3": 2.04, "Si2–Cl4": 2.04, "Si2–Cl5": 2.04}, "bader_charge_e": -0.05, "bader_charges_e": {"Cl1": -0.73, "Si2": 2.86, "Cl3": -0.73, "Cl4": -0.73, "Cl5": -0.72}, "work_function_eV": {"the_layer_alone": 4.2, "with_it": 4.18}, "wavenumbers_cm-1": "13 18 25 31 35 37 138 140 200 205 207 391 574 581 588", "to_the_nearest_spectators_Å": ["Cl4–H(l) 3.10", "Cl3–H(l) 3.13"], "structure_Å": "Cl1 0.00 0.00 2.81; Si2 1.56 -0.67 3.95; Cl3 3.26 0.34 3.46; Cl4 1.82 -2.66 3.63; Cl5 1.13 -0.35 5.92; H(l) 4.17 -4.18 2.29; H(l) 5.83 -0.23 1.76"}, "run_times": ["a search for a fragment's layers with the learned potential PET-MAD (154 atoms): 4,420 s on 16 vCPUs (AMD EPYC).", "anneals by molecular dynamics, and relaxations with a learned potential, and not DFT (106 atoms): 54 s on one shared H100.", "relaxations with a learned potential, and not DFT, 2 runs (106 to 111 atoms): 1 to 3 s each on one shared H100.", "rev-vdW-DF2 relaxation of a slab in our DFT code, 8 runs (106 to 111 atoms): 51 to 612 s each on 16 vCPUs (AMD EPYC, Intel Xeon).", "rev-vdW-DF2 single point on a slab in our DFT code, with a search for lower electronic states, 3 runs (106 to 111 atoms): 76 to 421 s each on 16 vCPUs (AMD EPYC, Intel Xeon).", "a search for a fragment's poses with the learned potential PET-MAD (95 atoms): 1,027 s on 16 vCPUs (AMD EPYC).", "a search for a fragment's poses among spectators with the learned potential PET-MAD (111 atoms): 331 s on 16 vCPUs (AMD EPYC).", "r²SCAN+rVV10 single point on a slab in our DFT code, with a search for lower electronic states, 2 runs (106 to 111 atoms): 193 to 205 s each on 16 vCPUs (AMD EPYC).", "optB88-vdW single point on a slab in our DFT code, with a search for lower electronic states, 2 runs (106 to 111 atoms): 52 to 163 s each on 16 vCPUs (AMD EPYC, Intel Xeon).", "RPBE single point on a slab in our DFT code, with a search for lower electronic states, 2 runs (106 to 111 atoms): 72 to 126 s each on 16 vCPUs (AMD EPYC, Intel Xeon).", "rev-vdW-DF2 force constants of an adsorbate by finite differences in our DFT code (111 atoms): 899 s on 16 vCPUs (Intel Xeon)."]}